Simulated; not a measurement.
{"formula": "RhPd9Pt2", "space_group": "P4/mmm", "property": "orbital make-up of the electronic states", "method": {"name": "r²SCAN, with Löwdin's projections of the states", "program": "our DFT code", "known_error": "In our tests on 61 crystals, our DFT code and VASP agreed within 0.05 eV on a centre and 1 point on a share nine times in ten, but another choice of orbitals often changes a share by 10 to 60% of itself, and typically moves a centre by 0.1 eV, or by 0.3 for an early metal's d and 0.7 for a metal's p."}, "notes": ["Our DFT code projects the states on free atoms' orbitals, made orthogonal by Löwdin's method, and our own script averages over energy, so counts and shares are approximate.", "A shell's centre is the mean energy of the middle 80% of its filled states, over all its element's atoms, and its marks are the means around their 10% and 90% points. Its count includes its share of the bonds, so a formally empty shell has one too.", "Energies are from the Fermi level, and states are counted down to −12 eV. A shell may have gaps between its marks, so its centre is a mean and needn't be a level. Weight in a distant band can pull a mark far out, and the centre too.", "Densities of states are of both spins, and are converged to about 5%, except beside narrow peaks and in dips. Those at the Fermi level are averaged over about 0.1 eV, so beside a steep edge they take in its tail.", "The rest of the states lies in shells that aren't named, such as most elements' outer s, or in no orbital, as between the atoms. Most metals' empty p shells aren't projected on, so their neighbours' counts and shares take in part of that weight.", "These states are calculated without spin–orbit coupling, which would split Pt 5d.", "The remaining notes are on the crystal's structure and ground state.", "The magnetic orders were compared without spin–orbit coupling, which is strong on Rh, and can change which is lowest.", "r²SCAN can give a metal moments that are too large, or that the real one lacks, and can choose the wrong order."], "structure": {"cell": {"a": 3.906, "c": 11.742}, "sites": [["Rh", "1a", 0, 0, 0], ["Pd", "1c", 0.5, 0.5, 0], ["Pd", "2e", 0, 0.5, 0.5], ["Pd", "2h", 0.5, 0.5, 0.3313], ["Pd", "4i", 0, 0.5, 0.164], ["Pt", "2g", 0, 0, 0.3335]], "relaxed_in": "r²SCAN", "starting_structure": "a calculated one from the Alexandria database"}, "values": {"filled_shells": {"Rh 4d": {"electrons_per_atom": 8.1, "centre_eV": -2.46, "lower_mark_eV": -4.9, "upper_mark_eV": -0.4}, "Pd 4d": {"electrons_per_atom": 9.2, "centre_eV": -2.76, "lower_mark_eV": -5.0, "upper_mark_eV": -0.6}, "Pt 5d": {"electrons_per_atom": 9.0, "centre_eV": -2.93, "lower_mark_eV": -5.1, "upper_mark_eV": -0.5}}, "states_at_the_fermi_level_per_eV_per_atom": 1.4, "mean_states_per_eV_per_atom_in_ranges_from_the_fermi_level": {"−1.5 to 0 eV": 1.63, "−0.3 to 0 eV": 1.61, "0 to 0.3 eV": 1.12, "0 to 1.5 eV": 0.54}, "shares_at_the_fermi_level_percent": {"Pd 4d": 66, "Pt 5d": 17, "Rh 4d": 11, "the rest": 6}, "states_at_the_fermi_level_per_eV_per_atom_of_its_element": {"Rh 4d": 1.79, "Pd 4d": 1.24, "Pt 5d": 1.47}}, "ground_state": {"method": "r²SCAN", "program": "our DFT code", "energy_above_hull_meV_per_atom": 27, "magnetic_order": "ferromagnetic"}, "notes_on_the_results": {"notes": ["Within 1.5 eV of the Fermi level the density of states, per eV and atom and averaged over about 0.1 eV, is highest (1.88) at −0.40 eV. Within 1.5 eV of the Fermi level it is lowest (0.22) at +1.15 eV."]}, "run_times": {"this_property": ["Our DFT code, r²SCAN single point with density of states, 2 runs (12 atoms, 1,734-point k-mesh for the density of states, spin-polarised): 43 s (243 k-points) and 2.1 min (980 k-points) on 16 vCPUs."]}}